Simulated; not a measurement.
{"formula": "Fe2As3Te", "space_group": "Pm", "property": "electric field gradients and quadrupole couplings", "method": {"name": "r²SCAN", "program": "dft", "known_error": "In our tests on 74 crystals, none a known magnet or with a U, 83 quadrupole couplings lay typically 10% from the measured ones, but small ones can be far off, and in four salts with nearly degenerate d orbitals Fe's Mössbauer splittings were mostly 1.6 to 3 times too large."}, "notes": ["The gradients are for atoms at rest. Vzz is the tensor's principal value of largest size. A coupling is the size of eQVzz/h, for the isotope's tabulated quadrupole moment Q (Stone, IAEA, INDC(NDS)-0833, 2021). A site's number counts its element's sites in the structure's order.", "Spin–orbit coupling is left out, which can move the gradients at and beside Te. In our tests it moved some heavy elements' by next to nothing, and Bi's in Bi₂Se₃ by over half.", "The gradients are those of the magnetic state, whose order, uneven filling of the orbitals or slight distortion can give a site a gradient or an asymmetry that the structure's symmetry forbids. Where it makes a site's atoms differ, the largest is given. An NQR line leaves out the hyperfine field of that order, which would split it.", "The remaining notes are on the crystal's structure and ground state.", "r²SCAN can give a metal moments that are too large, or that the real one lacks, and can choose the wrong order."], "caution": "Some of these results are doubtful; see the notes after them.", "values": {"sites": {"Fe1": {"Vzz_1e21_V_per_m2": -8.57, "asymmetry": 0.73}, "Fe2": {"Vzz_1e21_V_per_m2": -7.32, "asymmetry": 0.97}, "As1": {"Vzz_1e21_V_per_m2": -14.5, "asymmetry": 0.0, "Vzz_axis": "at 48° to its shortest bond (to Fe)", "isotope": "75As", "quadrupole_coupling_size_MHz": 109, "highest_NQR_line_MHz": 54.5}, "As2": {"Vzz_1e21_V_per_m2": -14.3, "asymmetry": 0.03, "Vzz_axis": "at 15° to its shortest bond (to Fe)", "isotope": "75As", "quadrupole_coupling_size_MHz": 107, "highest_NQR_line_MHz": 53.6}, "As3": {"Vzz_1e21_V_per_m2": -20.8, "asymmetry": 0.75, "Vzz_axis": "at 13° to its shortest bond (to Fe)", "isotope": "75As", "quadrupole_coupling_size_MHz": 156, "highest_NQR_line_MHz": 85.0}, "Te": {"Vzz_1e21_V_per_m2": -22.2, "asymmetry": 0.38}}}, "structure": {"cell": {"a": 5.226, "b": 3.201, "c": 6.077, "beta": 90.53}, "sites": [["Fe", "1a", 0, 0, 0], ["Fe", "1b", 0.4832, 0.5, 0.5137], ["As", "1a", 0.1732, 0, 0.3742], ["As", "1a", 0.8028, 0, 0.6398], ["As", "1b", 0.2836, 0.5, 0.8532], ["Te", "1b", 0.67, 0.5, 0.14]], "relaxed_in": "r²SCAN", "starting_structure": "a calculated one from the Open Quantum Materials Database"}, "ground_state": {"method": "r²SCAN", "program": "dft", "energy_above_hull_meV_per_atom": 51, "magnetic_order": "ferrimagnetic"}, "notes_on_the_results": {"notes": ["By Löwdin's projections, As1's p orbital along the axis of Vzz holds 1.32 electrons, and the two across it 1.10 each on average; As2's p orbital along the axis of Vzz holds 1.31 electrons, and the two across it 1.10 each on average; As3's p orbital along the axis of Vzz holds 1.33 electrons, and the two across it 1.08 each on average. These counts move charge from anions to cations, so they compare only between sites with like neighbours, and to about 0.03 electron. In our tests such counts followed large changes of a gradient, but not always those of about 10%.", "At Fe1, Fe2 and Te, a coarser mesh of k-points may change the gradient by up to a quarter, or by 0.04 × 10²¹ V/m² where it is small.", "Where the asymmetry is near 1, Vzz's sign and axis say little.", "The remaining notes are on the crystal's structure and ground state.", "Its opposed Fe moments are equal, as in an antiferromagnet, and it counts as ferrimagnetic only because no symmetry relates their sites."]}, "run_times": {"this_property": ["r²SCAN single point with electric field gradients, 2 runs (6 atoms, spin-polarised): 1.7 min (1,848 k-points) and 2.5 min (3,744 k-points) on 16 vCPUs (AMD EPYC).", "r²SCAN single point (6 atoms, 840 k-points, spin-polarised): 54 s on 16 vCPUs (AMD EPYC).", "Together these used 81 vCPU-minutes."]}}